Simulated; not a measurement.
{"formula": "CdP4O11", "space_group": "P-1", "property": "band gap", "method": {"name": "HSE06, without phonons or spin–orbit coupling, but for the values that name the coupling", "program": "dft"}, "values": {"band_gap_eV": 6.47, "gap_type": "direct", "valence_top_at": "Γ", "conduction_bottom_at": "Γ", "least_direct_gap_eV": 6.47, "band_gap_with_spin_orbit_eV": 6.47}, "structure": {"cell": {"a": 9.431, "b": 9.468, "c": 10.926, "alpha": 108.8, "beta": 108.9, "gamma": 90.18}, "sites": [["Cd", "2i", 0.226, 0.2631, 0.4866], ["Cd", "2i", 0.2603, 0.7583, 0.0207], ["P", "2i", 0.085, 0.4373, 0.7466], ["P", "2i", 0.1039, 0.2334, 0.9107], ["P", "2i", 0.1086, 0.9141, 0.7717], ["P", "2i", 0.231, 0.5844, 0.3935], ["P", "2i", 0.2548, 0.9139, 0.5624], ["P", "2i", 0.421, 0.0905, 0.277], ["P", "2i", 0.4278, 0.2434, 0.0793], ["P", "2i", 0.4412, 0.566, 0.2378], ["O", "2i", 0.027, 0.7558, 0.0454], ["O", "2i", 0.0436, 0.1686, 0.2813], ["O", "2i", 0.0741, 0.3255, 0.6123], ["O", "2i", 0.0894, 0.5452, 0.2579], ["O", "2i", 0.0995, 0.0909, 0.7861], ["O", "2i", 0.1432, 0.3644, 0.8667], ["O", "2i", 0.1729, 0.5869, 0.8047], ["O", "2i", 0.1788, 0.8609, 0.6494], ["O", "2i", 0.1846, 0.0249, 0.5032], ["O", "2i", 0.222, 0.5162, 0.4937], ["O", "2i", 0.2238, 0.9156, 0.9017], ["O", "2i", 0.25, 0.2413, 0.0378], ["O", "2i", 0.2591, 0.7625, 0.448], ["O", "2i", 0.3057, 0.9585, 0.2108], ["O", "2i", 0.3211, 0.585, 0.1197], ["O", "2i", 0.3648, 0.5376, 0.3426], ["O", "2i", 0.4, 0.23, 0.3775], ["O", "2i", 0.4221, 0.3252, 0.6834], ["O", "2i", 0.4232, 0.9698, 0.6542], ["O", "2i", 0.4673, 0.132, 0.1601], ["O", "2i", 0.4836, 0.2095, 0.964], ["O", "2i", 0.4944, 0.4009, 0.1916]], "relaxed_in": "r²SCAN", "starting_structure": "a calculated one from the Materials Project"}, "ground_state": {"method": "r²SCAN", "program": "dft", "energy_above_hull_meV_per_atom": 0, "band_gap_eV": 5.26, "magnetic_order": "none"}, "notes_on_the_results": {"notes": ["Spin–orbit coupling doesn't change the gap in r²SCAN on this structure, and so is taken not to change HSE06's."], "on_the_method": {"known_error": "In our tests on 19 crystals other than halides to which it gave over 6 eV, HSE06 missed the measured gap, mostly an edge of absorption, by 0.65 eV on average, and was usually too narrow."}}, "run_times": {"this_property": ["HSE06 single point with band energies (64 atoms, 8 k-points, bands at 4 k-points): 33 s on 32 vCPUs (AMD EPYC).", "r²SCAN+SOC single point with band energies (64 atoms, 18 k-points, with a search for the band edges over many further k-points): 78 s on 16 vCPUs (AMD EPYC).", "Together these used 38 vCPU-minutes.", "Of these, the runs added for a study of the band edges with spin–orbit coupling (methods run: r²SCAN+SOC) used 21 vCPU-minutes.", "A calculation may also rest on runs that weren't added for it."]}}